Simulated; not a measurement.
{"formula": "KSn2I5", "space_group": "I4/mcm", "property": "phonon spectrum", "method": {"name": "harmonic phonons by finite displacements in r²SCAN+rVV10", "program": "Our DFT code for the forces and phonopy 4.13 for the interpolation, with our own scripts for the force constants and sums", "known_error": "In our tests of r²SCAN, 11 of 136 crystals with a measured structure had an imaginary mode, and in 7 crystals whose lowest mode was at 20i to 73i cm⁻¹, VASP's lay within 9 cm⁻¹ of it."}, "notes": ["The force constants are from frozen waves at 4 distinct wavevectors, on a superlattice that is at least 17 Å across.", "The LO–TO splitting is from Born charges and ε∞ found by perturbation theory in our DFT code with r²SCAN.", "The optical frequencies at Γ are without the shift of the longitudinal modes.", "The zone's boundary is listed only where a wave doubles the cell.", "The dispersion's lines are in the reciprocal axes of the conventional cell, and run from Γ up to the wave that doubles the primitive cell. A point with * is interpolated, which is least sure for the lowest branches, and can make a real mode imaginary. At ζ = 0 the longitudinal modes have their shift for that direction.", "A negative frequency is an imaginary one.", "Wavevectors q are in the reciprocal axes of the conventional cell.", "The values leave out spin–orbit coupling.", "The remaining notes are on the crystal's structure and ground state.", "The gap of a halide in r²SCAN+rVV10 is typically 25 to 35% too narrow, by our tests.", "With spin–orbit coupling a gap in r²SCAN+rVV10 is usually too narrow, so it needn't be nearer the real one than the gap without."], "caution": "Some of these results are doubtful; see the notes after them.", "structure": {"cell": {"a": 8.832, "c": 15.467}, "sites": [["K", "4a", 0, 0, 0.25], ["Sn", "8h", 0.1759, 0.6759, 0], ["I", "4c", 0, 0, 0], ["I", "16l", 0.1588, 0.6588, 0.3603]], "relaxed_in": "r²SCAN+rVV10", "starting_structure": "a calculated one from the Materials Project"}, "values": {"has_imaginary_modes": true, "most_imaginary_frequency_cm-1": -34, "most_imaginary_at": "q = (1/2, 1/2, 0)", "highest_frequency_cm-1": 151, "optical_frequencies_at_gamma_cm-1": [-31, -31, 23, 28, 34, 34, 38, 38, 48, 49, 49, 51, 52, 52, 53, 53, 54, 57, 59, 59, 60, 64, 66, 70, 71, 75, 76, 76, 77, 81, 81, 81, 83, 83, 98, 98, 98, 106, 114, 114, 116, 119, 119, 134, 141], "highest_longitudinal_frequency_at_gamma_cm-1": 150, "frequencies_at_zone_boundary_cm-1": {"q = (1/2, 1/2, 0)": [-34, -33, 24, 25, 25, 30, 31, 31, 35, 39, 39, 41, 41, 47, 50, 51, 52, 54, 54, 56, 56, 57, 61, 65, 66, 69, 69, 73, 74, 74, 79, 81, 82, 84, 84, 90, 94, 94, 97, 97, 108, 112, 118, 118, 120, 128, 131, 142], "q = (0, 0, 1)": [-32, -32, 18, 20, 20, 33, 33, 34, 34, 38, 38, 42, 42, 49, 50, 53, 53, 54, 56, 56, 58, 60, 61, 61, 63, 63, 64, 66, 74, 75, 75, 82, 82, 86, 87, 87, 94, 96, 97, 97, 102, 109, 109, 114, 121, 121, 142, 151], "q = (1/2, 0, 1/2)": [20, 20, 29, 29, 32, 32, 35, 35, 37, 37, 41, 41, 44, 44, 45, 45, 51, 51, 56, 56, 58, 58, 64, 64, 66, 66, 68, 68, 76, 76, 78, 78, 83, 83, 86, 86, 90, 90, 102, 102, 106, 106, 117, 117, 128, 128, 138, 138]}, "dispersion_cm-1": {"(ζ, 0, 0)": {"ζ = 0": [-31, 0, 0, 0, 23, 28, 34, 34, 38, 38, 48, 49, 49, 51, 51, 52, 52, 53, 54, 57, 59, 59, 60, 62, 64, 66, 70, 71, 75, 76, 77, 81, 81, 81, 83, 83, 91, 98, 98, 105, 106, 114, 114, 116, 119, 134, 139, 141], "ζ = 1/2*": [20, 21, 27, 30, 30, 33, 34, 35, 36, 38, 41, 41, 43, 44, 47, 49, 49, 50, 56, 56, 57, 58, 62, 65, 66, 67, 70, 71, 71, 74, 80, 81, 84, 84, 85, 87, 90, 90, 101, 105, 105, 107, 116, 118, 123, 133, 135, 139], "ζ = 1": [-32, -32, 18, 20, 20, 33, 33, 34, 34, 38, 38, 42, 42, 49, 50, 53, 53, 54, 56, 56, 58, 60, 61, 61, 63, 63, 64, 66, 74, 75, 75, 82, 82, 86, 87, 87, 94, 96, 97, 97, 102, 109, 109, 114, 121, 121, 142, 151]}, "(ζ, ζ, 0)": {"ζ = 0": [-31, 0, 0, 0, 23, 28, 34, 34, 38, 38, 48, 49, 49, 51, 51, 52, 52, 53, 54, 57, 59, 59, 60, 62, 64, 66, 70, 71, 75, 76, 77, 81, 81, 81, 83, 83, 91, 98, 98, 105, 106, 114, 114, 116, 119, 134, 139, 141], "ζ = 1/4*": [-28, 15, 16, 22, 27, 28, 29, 36, 39, 40, 41, 42, 44, 45, 45, 49, 51, 53, 57, 57, 58, 59, 60, 63, 67, 68, 70, 74, 75, 76, 76, 77, 82, 83, 84, 85, 90, 96, 102, 104, 105, 113, 117, 118, 122, 128, 136, 141], "ζ = 1/2": [-34, -33, 24, 25, 25, 30, 31, 31, 35, 39, 39, 41, 41, 47, 50, 51, 52, 54, 54, 56, 56, 57, 61, 65, 66, 69, 69, 73, 74, 74, 79, 81, 82, 84, 84, 90, 94, 94, 97, 97, 108, 112, 118, 118, 120, 128, 131, 142]}, "(0, 0, ζ)": {"ζ = 0": [-31, -31, 0, 0, 0, 23, 28, 34, 34, 38, 38, 48, 49, 49, 51, 52, 52, 53, 53, 55, 57, 59, 59, 60, 64, 68, 70, 71, 76, 76, 77, 81, 81, 81, 83, 83, 93, 98, 98, 98, 106, 114, 114, 116, 119, 119, 141, 150], "ζ = 1/2*": [-31, -31, 13, 13, 20, 21, 31, 34, 34, 39, 39, 44, 44, 49, 51, 51, 52, 55, 55, 55, 57, 60, 61, 61, 64, 65, 67, 71, 72, 75, 75, 80, 80, 84, 85, 85, 93, 97, 98, 98, 104, 111, 111, 115, 120, 120, 141, 150], "ζ = 5/6*": [-32, -32, 19, 19, 19, 31, 33, 35, 35, 38, 38, 42, 42, 49, 50, 54, 54, 54, 55, 56, 56, 61, 61, 62, 63, 63, 66, 66, 74, 75, 75, 81, 81, 85, 87, 87, 93, 96, 97, 97, 102, 109, 109, 115, 121, 121, 142, 151], "ζ = 1": [-32, -32, 18, 20, 20, 33, 33, 34, 34, 38, 38, 42, 42, 49, 50, 53, 53, 54, 56, 56, 58, 60, 61, 61, 63, 63, 64, 66, 74, 75, 75, 82, 82, 86, 87, 87, 94, 96, 97, 97, 102, 109, 109, 114, 121, 121, 142, 151]}}, "density_of_states": {"bin_width_cm-1": 10, "percent_of_modes": [0, 2, 7, 10, 11, 13, 11, 8, 11, 4, 6, 5, 3, 3, 2, 0], "percent_imaginary": 2.1}, "mean_frequency_cm-1": null, "zero_point_energy_meV_per_atom": null, "vibrational_entropy_J_per_K_mol_atoms": null, "isochoric_heat_capacity_J_per_K_mol_atoms": null}, "ground_state": {"method": "r²SCAN+rVV10", "program": "our DFT code", "energy_above_hull_meV_per_atom": 4, "magnetic_order": "none"}, "notes_on_the_results": {"notes": ["There are imaginary modes at 3 of the 4 wavevectors that were calculated. The lowest calculated mode is 34i cm⁻¹ at q = (1/2, 1/2, 0). It has 91% of its kinetic energy on Sn, and moves the atoms mostly perpendicular to c. Sn moves furthest. So the crystal would distort at 0 K, unless zero-point motion prevents it. Heat can make such a structure stable, which harmonic phonons can't show.", "The sums over the modes don't count as values, since they need every mode to be real. With every imaginary mode, which is 2.1% of all, taken as a real one of the same size, the sums over the zone give a mean frequency of 68 cm⁻¹, a zero-point energy of 12.7 meV per atom, and at 298 K an entropy of 55.9 and a heat capacity of 24.7 J/(K·mol of atoms)."]}, "run_times": {"this_property": ["Our DFT code, r²SCAN+rVV10 single point (16 atoms, 4×4×4 k-mesh): 23 s on 4 vCPUs (AMD EPYC).", "Our DFT code, r²SCAN+rVV10 single point, 35 runs: from 20 s (16 atoms, 4×4×4 k-mesh) to 60 s (32 atoms, 32 k-points) on 16 vCPUs, summing to 24 min.", "Our DFT code, r²SCAN DFPT permittivity and Born charges with their ground state (16 atoms, 3×3×3 k-mesh, 4×4×4 k-mesh for the density and further k-points of its own for the field's response): 57 s on 16 vCPUs (AMD EPYC).", "phonopy, phonon spectrum and thermal properties from given force constants (16 atoms): 4 s on 4 vCPUs (AMD EPYC).", "phonopy, phonon density of states from given force constants (16 atoms): 3 s on 4 vCPUs (AMD EPYC).", "phonopy, phonon dispersion from given force constants (16 atoms): 2 s on 4 vCPUs (AMD EPYC).", "Together these used 6.8 vCPU-hours."]}}